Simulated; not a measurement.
{"formula": "Cm(CN2)F", "space_group": "Cmcm", "property": "refractive index and optical absorption", "method": {"name": "r²SCAN by independent particles, moved to HSE06's gap, without excitons, local fields, phonons or spin–orbit coupling", "program": "dft", "known_error": "We have no test on magnets, and in our tests on 54 other crystals with direct gaps over 1.2 eV, it missed the refractive index measured below the gap by 3% on average."}, "notes": ["The onsets share the error of HSE06's gap. We have no test on such magnets, and in our tests on four magnetic dioxides of actinides HSE06 missed the measured gap by 0.3 eV on average.", "The remaining notes are on the crystal's structure and ground state.", "Nearly all the compounds of Cm from which the hull is built are copies of like elements' compounds, so a missing competing phase is likelier than usual.", "The gap in r²SCAN is typically 20 to 30% too narrow, by our tests.", "r²SCAN can choose the wrong magnetic order, or give one to a crystal that really has none."], "caution": "Some of these results are doubtful; see the notes after them.", "structure": {"cell": {"a": 3.696, "b": 8.777, "c": 7.62}, "sites": [["Cm", "4c", 0, 0.275, 0.25], ["C", "4a", 0, 0, 0], ["N", "8f", 0, 0.1314, 0.5525], ["F", "4c", 0, 0.5882, 0.25]], "relaxed_in": "r²SCAN", "starting_structure": "a guess, made by putting other elements into another crystal's structure, with its cell estimated from like compounds, by learned potentials and a fit to DFT's volumes"}, "values": {"refractive_index_at_long_wavelengths": 2.09, "electronic_permittivity": 4.36, "refractive_index_at_589_nm": 2.14, "refractive_index_at_589_nm_by_polarisation": {"along a": 1.94, "along b": 2.42, "along c": 2.03}, "birefringence_at_long_wavelengths": 0.427, "birefringence_at_589_nm": 0.474, "abbe_number": 29, "onset_of_direct_absorption_at_1_per_μm_eV": 4.55, "onset_above_band_gap_eV": 0.45, "onset_of_direct_absorption_at_10_per_μm_eV": 4.77, "direct_absorption_at_589_nm_per_μm": 0, "efficiency_of_an_ideal_solar_cell_0.5_μm_thick_by_direct_absorption_percent": 0.0}, "ground_state": {"method": "r²SCAN", "program": "dft", "energy_above_hull_meV_per_atom": 0, "magnetic_order": "antiferromagnetic"}, "notes_on_the_results": {"notes": ["Every transition is moved up by 0.94 eV, which makes the least direct gap 4.10 eV, as in HSE06. That is also its band gap.", "The transition across r²SCAN's least direct gap is weak: its Kane energy 2|p|²/m is 0.30 eV, as a mean over polarisations (0.00 along a, 0.00 along b and 0.89 along c). The first transition at that point whose mean Kane energy is 1 eV or more lies 0.72 eV higher.", "Direct absorption that is under 1 per μm, but can still matter in a thick piece, begins at the least direct gap of 4.10 eV.", "Some polarisation reaches 1 per μm at 4.14 eV, and at 4.67 eV all of them do, a spread of 0.54 eV. By axis, it is first reached at 4.67 eV along a, 4.57 eV along b and 4.14 eV along c.", "Up to 11 eV, the mean ε₂, smoothed by 0.1 eV, has peaks of 3.5 at 5.2 eV and 5.7 at 8.0 eV.", "In a magnet one shift for all transitions is crude, and those within an ion's own shell, which colour many such crystals, are missing. Local fields, which are strong in a molecule or a molecular ion, would lower the index most along its bonds, and can halve the birefringence. If p, d or f levels of Cm form a band edge, spin–orbit coupling mixes them, which can brighten a weak or forbidden transition, though not one that parity forbids, and can shrink the spread between polarisations. r²SCAN misplaces the f levels of Cm, so the transitions from or to them are unreliable.", "The order of its spins splits polarisations that the given structure makes alike, so the spread of the onsets is unsure, and the birefringence may owe something to that order."]}, "run_times": {"this_property": ["HSE06 single point with band energies (20 atoms, 24 k-points, bands at 4 k-points, spin-polarised): 4.9 min on 16 vCPUs (Intel Xeon).", "r²SCAN single point with independent-particle optics, 2 runs (20 atoms, 192 k-points, spin-polarised): 33 s (1 k-point for the optics, 79 empty bands) and 15 min (104 empty bands, k·p interpolation between the k-points) on 16 vCPUs (Intel Xeon).", "Together these used 5.3 vCPU-hours."]}}